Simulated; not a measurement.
{"formula": "Sr6Pd2Au", "space_group": "P-31m", "property": "surface energy and work function", "of": {"face": "(0 0 0 1)", "termination": "half a plane of Au, with 3 Sr at 1.88 Å beneath it as cut"}, "method": {"name": "r²SCAN on a slab", "program": "dft", "known_error": "In our r²SCAN tests, work functions were 0.2 eV too low on average and up to 0.7 (37 faces of 16 crystals), and five elements' mean surface energies within 21% of measurement; compounds' are untested."}, "notes": ["The surface stress is rough: in our test on one face of a metal, it went from 0.8 to 1.9 N/m with the mesh and the thickness.", "The cut leaves half of one plane on each side, and a face that ends in a whole plane can have very different values.", "The cut breaks 6.1 Sr–Au (3.16 Å) bonds per nm², for the two new faces together.", "The slab is bare and stoichiometric. A learned potential (PET-OMat) chose its cut and starting positions, from which r²SCAN relaxed it. A reconstruction may have been missed, and no other thickness was tried.", "The values leave out spin–orbit coupling."], "structure": {"cell": {"a": 7.541, "c": 7.219}, "sites": [["Sr", "6k", 0.3369, 0, 0.2401], ["Pd", "2c", "1/3", "2/3", 0], ["Au", "1b", 0, 0, 0.5]], "relaxed_in": "r²SCAN", "starting_structure": "a calculated one from the Alexandria database", "slab": {"atoms": 36, "thickness_A": 14.4, "surface_cell": {"a": 7.54, "b": 13.06, "gamma": 90.0}}}, "values": {"surface_energy_J_per_m2": 0.47, "work_function_eV": 2.92, "tensile_surface_stress_averaged_over_directions_N_per_m": -0.2, "outer_atoms_move_out_from_slab_middle_A": {"Au": -0.11}}, "ground_state": {"method": "r²SCAN", "program": "dft", "energy_above_hull_meV_per_atom": 24, "magnetic_order": "none"}, "notes_on_the_results": {"notes": ["Another cut of this face gives 0.47 J/m², as the mean of its two sides."]}, "run_times": {"this_property": ["The learned potential PET-OMat, first guess at the structure, which DFT may not use (9 atoms): 7 s on 4 vCPUs (Intel Xeon).", "The learned potential PET-OMat, screening and relaxations of candidate slabs, 3 runs (at most 112 atoms): from 29 s (1 face) to 4.2 min (12 faces) on 16 vCPUs, summing to 5.4 min.", "r²SCAN relaxation in a fixed cell, 5 runs (cell with vacuum): from 35 s (18 atoms, 25 k-points, 4 steps) to 2.8 min (36 atoms, 15 k-points, 4 steps) on 16 vCPUs (Intel Xeon), summing to 8.1 min.", "r²SCAN single point, 10 runs: from 17 s (9 atoms, 576 k-points) to 2.4 min (36 atoms, 40 k-points, cell with vacuum) on 16 vCPUs (Intel Xeon), summing to 14 min.", "Together these used 7.4 vCPU-hours.", "These runs were for 5 cuts of its faces together."]}}